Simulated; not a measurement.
{"formula": "C14H12BBrF4O2", "space_group": "P-1", "property": "electric field gradients and quadrupole couplings", "method": {"name": "r²SCAN+rVV10", "program": "dft", "known_error": "In our tests on 74 crystals, 83 quadrupole couplings of various elements lay typically 10% from the measured ones, and within 25% four times in five, though small ones can be far off."}, "notes": ["The gradients are for atoms at rest. Vzz is the tensor's principal value of largest size. A coupling is the size of eQVzz/h, for the isotope's tabulated quadrupole moment Q (Stone, IAEA, INDC(NDS)-0833, 2021). A site's number counts its element's sites in the structure's order.", "Our tests had no ²H. Where water or a CH₃, NH₃ or NH₄ group turns, a measured coupling is an average, and can be far smaller.", "The remaining notes are on the crystal's structure and ground state.", "In a crystal of molecules, the gap in r²SCAN+rVV10 was typically 35 to 45% narrower than by G₀W₀ in our tests."], "caution": "Some of these results are doubtful; see the notes after them.", "values": {"sites": {"C1": {"Vzz_1e21_V_per_m2": 2.53, "asymmetry": 0.39}, "C2": {"Vzz_1e21_V_per_m2": 1.67, "asymmetry": 0.57}, "C3": {"Vzz_1e21_V_per_m2": 3.71, "asymmetry": 0.99}, "C4": {"Vzz_1e21_V_per_m2": 3.56, "asymmetry": 0.35}, "C5": {"Vzz_1e21_V_per_m2": 3.0, "asymmetry": 0.31}, "C6": {"Vzz_1e21_V_per_m2": 3.52, "asymmetry": 0.2}, "C7": {"Vzz_1e21_V_per_m2": 2.98, "asymmetry": 0.16}, "C8": {"Vzz_1e21_V_per_m2": 3.14, "asymmetry": 0.89}, "C9": {"Vzz_1e21_V_per_m2": 3.19, "asymmetry": 0.01}, "C10": {"Vzz_1e21_V_per_m2": 4.14, "asymmetry": 0.74}, "C11": {"Vzz_1e21_V_per_m2": 3.48, "asymmetry": 0.05}, "C12": {"Vzz_1e21_V_per_m2": 5.43, "asymmetry": 0.06}, "C13": {"Vzz_1e21_V_per_m2": 3.05, "asymmetry": 0.33}, "C14": {"Vzz_1e21_V_per_m2": 3.26, "asymmetry": 0.17}, "H1": {"Vzz_1e21_V_per_m2": 2.85, "asymmetry": 0.08, "isotope": "2H", "quadrupole_coupling_size_MHz": 0.197, "highest_NQR_line_MHz": 0.152}, "H2": {"Vzz_1e21_V_per_m2": 2.82, "asymmetry": 0.06, "isotope": "2H", "quadrupole_coupling_size_MHz": 0.195, "highest_NQR_line_MHz": 0.149}, "H3": {"Vzz_1e21_V_per_m2": 2.72, "asymmetry": 0.04, "isotope": "2H", "quadrupole_coupling_size_MHz": 0.188, "highest_NQR_line_MHz": 0.143}, "H4": {"Vzz_1e21_V_per_m2": 2.89, "asymmetry": 0.06, "isotope": "2H", "quadrupole_coupling_size_MHz": 0.2, "highest_NQR_line_MHz": 0.153}, "H5": {"Vzz_1e21_V_per_m2": 2.77, "asymmetry": 0.05, "isotope": "2H", "quadrupole_coupling_size_MHz": 0.191, "highest_NQR_line_MHz": 0.146}, "H6": {"Vzz_1e21_V_per_m2": 2.76, "asymmetry": 0.09, "isotope": "2H", "quadrupole_coupling_size_MHz": 0.191, "highest_NQR_line_MHz": 0.147}, "H7": {"Vzz_1e21_V_per_m2": 2.76, "asymmetry": 0.09, "isotope": "2H", "quadrupole_coupling_size_MHz": 0.191, "highest_NQR_line_MHz": 0.148}, "H8": {"Vzz_1e21_V_per_m2": 2.89, "asymmetry": 0.05, "isotope": "2H", "quadrupole_coupling_size_MHz": 0.2, "highest_NQR_line_MHz": 0.152}, "H9": {"Vzz_1e21_V_per_m2": 2.9, "asymmetry": 0.04, "isotope": "2H", "quadrupole_coupling_size_MHz": 0.2, "highest_NQR_line_MHz": 0.152}, "H10": {"Vzz_1e21_V_per_m2": 2.74, "asymmetry": 0.08, "isotope": "2H", "quadrupole_coupling_size_MHz": 0.19, "highest_NQR_line_MHz": 0.146}, "H11": {"Vzz_1e21_V_per_m2": 2.85, "asymmetry": 0.05, "isotope": "2H", "quadrupole_coupling_size_MHz": 0.197, "highest_NQR_line_MHz": 0.15}, "H12": {"Vzz_1e21_V_per_m2": 2.76, "asymmetry": 0.07, "isotope": "2H", "quadrupole_coupling_size_MHz": 0.191, "highest_NQR_line_MHz": 0.146}, "B": {"Vzz_1e21_V_per_m2": -0.094, "asymmetry": 0.81, "isotope": "11B", "quadrupole_coupling_size_MHz": 0.093, "highest_NQR_line_MHz": 0.051}, "O1": {"Vzz_1e21_V_per_m2": 15.4, "asymmetry": 0.28, "isotope": "17O", "quadrupole_coupling_size_MHz": 9.54, "highest_NQR_line_MHz": 2.82}, "O2": {"Vzz_1e21_V_per_m2": -13.0, "asymmetry": 0.16, "isotope": "17O", "quadrupole_coupling_size_MHz": 8.04, "highest_NQR_line_MHz": 2.4}, "Br": {"Vzz_1e21_V_per_m2": -73.5, "asymmetry": 0.52, "Vzz_axis": "at 89° to its shortest bond (to C)", "isotope": "79Br", "quadrupole_coupling_size_MHz": 548, "highest_NQR_line_MHz": 286}, "F1": {"Vzz_1e21_V_per_m2": 14.2, "asymmetry": 0.05}, "F2": {"Vzz_1e21_V_per_m2": 14.2, "asymmetry": 0.02}, "F3": {"Vzz_1e21_V_per_m2": 14.1, "asymmetry": 0.04}, "F4": {"Vzz_1e21_V_per_m2": 13.8, "asymmetry": 0.08}}}, "structure": {"cell": {"a": 7.96, "b": 9.83, "c": 10.016, "alpha": 88.87, "beta": 72.57, "gamma": 67.4}, "sites": [["C", "2i", 0.032, 0.3326, 0.1408], ["C", "2i", 0.053, 0.4584, 0.69], ["C", "2i", 0.0762, 0.5821, 0.7319], ["C", "2i", 0.0919, 0.5775, 0.2186], ["C", "2i", 0.1758, 0.9304, 0.7264], ["C", "2i", 0.1735, 0.3717, 0.0512], ["C", "2i", 0.183, 0.0253, 0.8242], ["C", "2i", 0.1705, 0.3733, 0.5508], ["C", "2i", 0.2043, 0.4926, 0.0908], ["C", "2i", 0.2735, 0.7801, 0.7287], ["C", "2i", 0.2798, 0.9683, 0.9206], ["C", "2i", 0.2724, 0.1504, 0.4083], ["C", "2i", 0.3755, 0.7189, 0.8203], ["C", "2i", 0.3744, 0.8162, 0.9195], ["H", "2i", 0.0082, 0.2381, 0.1108], ["H", "2i", 0.0965, 0.9732, 0.6534], ["H", "2i", 0.1179, 0.6696, 0.252], ["H", "2i", 0.1117, 0.1439, 0.8238], ["H", "2i", 0.2609, 0.3061, 0.9507], ["H", "2i", 0.21, 0.0704, 0.4053], ["H", "2i", 0.2699, 0.2151, 0.319], ["H", "2i", 0.2859, 0.0415, 0.9967], ["H", "2i", 0.3176, 0.5199, 0.0215], ["H", "2i", 0.4193, 0.095, 0.4103], ["H", "2i", 0.4478, 0.774, 0.9959], ["H", "2i", 0.4528, 0.6001, 0.8134], ["B", "2i", 0.4013, 0.7828, 0.2862], ["O", "2i", 0.1562, 0.2451, 0.5386], ["O", "2i", 0.266, 0.4207, 0.458], ["Br", "2i", 0.2652, 0.642, 0.5994], ["F", "2i", 0.2006, 0.8395, 0.341], ["F", "2i", 0.4692, 0.6421, 0.2117], ["F", "2i", 0.4585, 0.878, 0.1959], ["F", "2i", 0.4785, 0.7683, 0.3977]], "relaxed_in": "r²SCAN+rVV10", "starting_structure": "a measured one from the Crystallography Open Database"}, "ground_state": {"method": "r²SCAN+rVV10", "program": "dft", "energy_above_hull_meV_per_atom": 224, "magnetic_order": "none"}, "notes_on_the_results": {"notes": ["By Löwdin's projections, Br's p orbital along the axis of Vzz holds 1.93 electrons, and the two across it 1.27 each on average. These counts move charge from anions to cations, so they compare only between sites with like neighbours, and to about 0.03 electron. In our tests such counts followed large changes of a gradient, but not always those of about 10%.", "Where the asymmetry is near 1, Vzz's sign and axis say little.", "The remaining notes are on the crystal's structure and ground state.", "Its volume ends 6% smaller than in the measured structure from which it began. The calculation leaves out thermal and zero-point expansion."]}, "run_times": {"this_property": ["r²SCAN+rVV10 single point with electric field gradients (68 atoms, 60 k-points): 30 s on 16 vCPUs (Intel Xeon).", "r²SCAN+rVV10 single point (68 atoms, 60 k-points): 48 s on 16 vCPUs (Intel Xeon).", "Together these used 21 vCPU-minutes."]}}